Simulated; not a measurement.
{"formula": "Y3CuSiS7", "space_group": "P6_3", "property": "point defect", "of": {"defect": "S vacancy", "site": ["S", "6c", 0.1072, 0.5835, 0.7375]}, "method": {"name": "DD-RSH-CAM supercell at one k-point, with the atoms held where r²SCAN left them after a search in PBEsol, and corrected for its size", "program": "VASP 6.6.1, with our DFT code for the band gap and the permittivities, and pydefect 0.10.1 for the correction", "known_error": "Seven anion vacancies' levels were 0.2 eV from measured ones on average."}, "notes": ["Only the nearest neighbours are listed, so longer bonds may be left out.", "The remaining notes are on the crystal's structure and ground state.", "r²SCAN puts Cu's and Ag's filled d levels too high, so such a compound's gap is typically 0.6 to 1.1 eV too narrow, and can close."], "caution": "Some of these results are doubtful; see the notes after them.", "values": {"host_band_gap_eV": 3.12, "stable_charges": [2, 0], "further_charges_may_be_stable": true, "transition_levels": [{"charges": "+2/0", "above_valence_band_eV": 1.65, "below_conduction_band_eV": 1.48}]}, "structure": {"cell": {"a": 9.887, "c": 5.704}, "sites": [["Y", "6c", 0.1291, 0.3574, 0], ["Cu", "2a", 0, 0, 0.4558], ["Si", "2b", "1/3", "2/3", 0.5892], ["S", "2b", "1/3", "2/3", 0.2209], ["S", "6c", 0.0941, 0.2565, 0.4713], ["S", "6c", 0.1072, 0.5835, 0.7375]], "relaxed_in": "r²SCAN", "starting_structure": "a calculated one from the Materials Project"}, "ground_state": {"method": "r²SCAN", "program": "our DFT code", "energy_above_hull_meV_per_atom": 0, "magnetic_order": "none"}, "notes_on_the_results": {"notes": ["Charges from +2 to 0 were calculated, in a supercell of 48 atoms whose images lie 9.9 Å apart. There, at one mean-value k-point, away from Γ, VASP relaxed eight defect structures with PBEsol, and then, with r²SCAN, the best at each charge that the defect held. A relaxation stops, often at its first step in the second functional, once it is predicted to gain under 4 meV more in the first or 8 meV in the second, and that gain is counted. One that runs out of steps may have up to 50 meV left. The size correction (after Kumagai and Oba) uses a static permittivity of 14.5 to 17.0 by axis. Of three sites it is on the one that is lowest at a charge of +2, by 0.64 and 0.97 eV in PBEsol. Its other charges were started only there, and on another site its levels may differ.", "VASP then ran DD-RSH-CAM on three of the defect's structures and on the perfect cell, with the atoms held. Those are the states that were stable in r²SCAN or might become so, and the hybrid hasn't tested any other charge. The valence-band top is the perfect cell's highest level, moved by r²SCAN's step from its k-point to the true top, and the gap of 3.1 eV is DD-RSH-CAM's by our DFT code. DD-RSH-CAM's share of exact exchange falls from 100% at short range to 15% at long range, which is the inverse of the crystal's electronic permittivity, and is half way between at 0.4 Å. In our tests DD-RSH-CAM gives Cu₂O its measured gap, but makes those of CuCl, CuBr and CuI 0.5 to 0.8 eV too wide.", "As the Fermi level rises through the gap, the defect's charge goes from +2 to 0. (+2/0) lies 1.65 eV above the valence-band top and 1.48 eV below the conduction-band bottom. It takes more than one electron at once (negative U), and there the charge +1 lies 0.42 eV higher. No negative state was found to be stable in the gap.", "Counting from the valence-band top, the study from r²SCAN's energies, in HSE06's gap of 2.7 eV, has (+2/0) at 1.31 eV. That puts (+2/0) 1.44 eV below HSE06's conduction-band bottom.", "At a charge of +2, one Si atom nearby moves 1.2 Å away from the site, and then has 4 S at 2.07 to 2.26 Å. At a charge of 0, its nearest Si (at first 2.13 Å away) moves about 0.3 Å inwards.", "No run was made at a negative charge, since the search stops where PBEsol shows no level of the defect's own for more electrons, so such a state isn't ruled out."]}, "run_times": {"this_property": ["Our DFT code, r²SCAN DFPT permittivity and Born charges with their ground state (24 atoms, 45 k-points, further k-points of its own for the field's response): 36 s on 16 vCPUs (AMD EPYC).", "Our DFT code, RPA@r²SCAN dielectric matrix at one q-point with its ground state (24 atoms, 2 k-points, 2,014 empty bands, 150 eV screening cutoff): 2.4 min on 16 vCPUs (Intel Xeon).", "Our DFT code, DD-RSH-CAM single point (24 atoms, 36 k-points): 4.2 min on 16 vCPUs (Intel Xeon).", "Our DFT code, DD-RSH-CAM's screened stand-in single point with band energies (24 atoms, 36 k-points, bands at 2 k-points): 4.9 min on 16 vCPUs (Intel Xeon).", "Our DFT code, r²SCAN single point (24 atoms, 36 k-points): 24 s on 4 vCPUs (Intel Xeon).", "Our DFT code, HSE06 single point with band energies (24 atoms, 36 k-points, bands at 2 k-points): 3.7 min on 16 vCPUs (Intel Xeon).", "Our DFT code, r²SCAN single point with band energies (24 atoms, 45 k-points, bands at 4 k-points): 35 s on 4 vCPUs (Intel Xeon).", "Our DFT code, r²SCAN DFPT Γ-point phonons, permittivity and Born charges with their ground state (24 atoms, 45 k-points, further k-points of its own for the field's response): 1.9 min on 16 vCPUs (AMD EPYC).", "pydefect, finite-size charge corrections, 10 runs: 2 to 4 s each on 4 vCPUs, summing to 34 s.", "Its runs, timed or not, include those on the perfect crystal, and the semilocal search for the defect's structures."]}}